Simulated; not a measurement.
{"formula": "LaBiCu2O2Se2", "space_group": "P4mm", "property": "point defect", "of": {"defect": "Mg on La's site"}, "method": {"name": "r²SCAN supercell at one k-point, searched from several starting structures in PBEsol, corrected for its size, and set against HSE06's band edges", "program": "VASP 6.6.1, with our DFT code for the band edges and the permittivity, and pydefect 0.10.1 for the correction", "known_error": "Twenty-four acceptors' levels were 0.26 eV from measured ones on average, and mostly too deep; formation energies were 0.5 eV off for Schottky and Frenkel pairs, nearly all in halides, and a like calculation of neutral oxygen vacancies was 0.8 eV off."}, "notes": ["Charges from +1 to −1 were calculated, in a supercell of 64 atoms whose images lie 11.3 Å apart. There, at one mean-value k-point, away from Γ, VASP relaxed eight defect structures with PBEsol, and then, with r²SCAN, the best at each charge that the defect held. A relaxation stops, often at its first step in the second functional, once it is predicted to gain under 4 meV more in the first or 8 meV in the second, and that gain is counted. One that runs out of steps may have up to 50 meV left. The size correction (after Kumagai and Oba) uses a static permittivity of 23 to 63 by axis, from our DFT code's perturbation theory with r²SCAN. That functional gives this crystal a direct gap of only 0.48 eV, so the permittivity is a rough one, from a coarse k-mesh that avoids the points of high symmetry.", "Only the nearest neighbours are listed, so longer bonds may be left out.", "The remaining notes are on the crystal's structure and ground state.", "r²SCAN binds monovalent Cu in oxides too weakly against divalent Cu and the metal, by about 0.1 eV for each Cu atom in our test against measurement. So it makes Cu₂O unstable against CuO and Cu, though the real one is stable.", "The ground state's two gaps alone don't show whether spin–orbit coupling has inverted the bands.", "r²SCAN puts Cu's and Ag's filled d levels too high, so such a compound's gap is typically 0.6 to 1.1 eV too narrow, and can close.", "With spin–orbit coupling a gap in r²SCAN is usually too narrow, unless the bands are inverted, so it needn't be nearer the real one than the gap without."], "caution": "Some of these results are doubtful; see the notes after them.", "structure": {"cell": {"a": 3.994, "c": 8.902}, "sites": [["La", "1a", 0, 0, 0], ["Bi", "1b", 0.5, 0.5, 0.2795], ["Cu", "2c", 0.5, 0, 0.6483], ["O", "2c", 0.5, 0, 0.1498], ["Se", "1a", 0, 0, 0.4843], ["Se", "1b", 0.5, 0.5, 0.8223]], "relaxed_in": "r²SCAN", "starting_structure": "a calculated one from the Open Quantum Materials Database"}, "values": {"host_band_gap_eV": 1.01, "stable_charges": [0, -1], "transition_levels": [{"charges": "0/-1", "above_valence_band_eV": 0.01, "below_conduction_band_eV": 1.0, "kind": "shallow acceptor"}], "formation_energy_with_fermi_level_at_valence_band_top_eV": {"0": 0.95, "-1": 0.96}, "formation_energy_with_fermi_level_in_mid_gap_eV": 0.46, "growth_for_these_energies": {"favours_the_defect": "most", "chemical_potentials_from_elements_at_0_K_eV": {"Mg": -4.12, "La": -6.65}, "in_equilibrium_with": ["the phases into which the crystal would decompose, in its place", "solid BiCuOSe from the Materials Project", "solid LaCuOSe from the Materials Project", "solid Cu₃Se₂ from the Materials Project", "solid MgO from the Materials Project", "solid Bi₂O₂Se from the Materials Project"]}}, "ground_state": {"method": "r²SCAN", "program": "our DFT code", "energy_above_hull_meV_per_atom": 8, "magnetic_order": "none"}, "notes_on_the_results": {"notes": ["Aligned by the mean electrostatic potential, HSE06's valence-band top lies 0.57 eV below r²SCAN's, and its conduction-band bottom 0.03 eV above r²SCAN's, whose gap is 0.41 eV with the supercell's settings. These values leave out spin–orbit coupling, which narrows the ground state's gap by 0.22 eV. Unless it is said below, a deep level stays put while those edges move, so its depth changes by that edge's shift.", "The level (0/−1) is shallow: no deeper state of its hole was found by a search that began in PBEsol, and a hydrogen-like model with a calculated band mass of 1.5 free-electron masses binds it by roughly 0.01 eV.", "At a charge of −1, it has 4 O at 2.00 Å, where La had 4 O at 2.40 Å and 4 Se at 3.24 Å (of which 4 Se are now 3.76 Å away), and lies 0.9 Å off the site.", "These energies put the crystal 8 meV per atom above its competing phases of other formulas, which is within the functional's error, so it is taken as level with them, which narrows the chemical potentials' range or fixes them.", "With the Fermi level at the valence-band top, the formation energy is 4.12 eV at a charge of +1. By these runs that charge is never stable, and in a larger cell the defect may not keep it.", "O₂ is taken as no richer than at 1000 K and 1 bar, and all else is at 0 K. With the Fermi level less than 0.04 eV below the conduction-band bottom its energy is below zero, so it would form until it had pushed the Fermi level back."]}, "run_times": {"this_property": ["Our DFT code, r²SCAN single point, 2 runs (8 atoms): 7 s (64 k-points) and 7 s (294 k-points) on 4 vCPUs (AMD EPYC).", "Our DFT code, HSE06 single point with band energies (8 atoms, 147 k-points, bands at 1 k-point): 56 s on 16 vCPUs (AMD EPYC).", "Our DFT code, r²SCAN single point with band energies (8 atoms, 128 k-points, bands at 4 k-points): 9 s on 4 vCPUs (AMD EPYC).", "Our DFT code, r²SCAN DFPT permittivity and Born charges with their ground state (8 atoms, 64 k-points): 4.7 min on 4 vCPUs (AMD EPYC).", "Our DFT code, r²SCAN DFPT Γ-point phonons with their ground state (8 atoms, 64 k-points): 21 min on 4 vCPUs (AMD EPYC).", "pydefect, finite-size charge corrections, 7 runs: 2 to 3 s each on 4 vCPUs (AMD EPYC), summing to 17 s.", "Its runs, timed or not, include those on the perfect crystal, and any on an element, but not those behind its hull of competing phases."]}}